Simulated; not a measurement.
{"formula": "C40H24N2Ni2O10", "space_group": "P-1", "property": "orbital make-up of the electronic states", "method": {"name": "r²SCAN+rVV10, with Löwdin's projections of the states", "program": "our DFT code", "known_error": "In our tests on 61 crystals, our DFT code and VASP agreed within 0.05 eV on a centre and 1 point on a share nine times in ten, but another choice of orbitals often changes a share by 10 to 60% of itself, and typically moves a centre by 0.1 eV, or by 0.3 for an early metal's d and 0.7 for a metal's p."}, "notes": ["Our DFT code projects the states on free atoms' orbitals, made orthogonal by Löwdin's method, and our own script averages over energy, so counts and shares are approximate.", "A shell's centre is the mean energy of the middle 80% of its filled states, over all its element's atoms, and its marks are the means around their 10% and 90% points. Its count includes its share of the bonds, so a formally empty shell has one too.", "What a shell has below the lowest energy that is counted, as in the 2s bands of N, O and F, is left out, so its count can be short.", "Energies are from the valence-band top, and states are counted down to −12 eV. A shell may have gaps between its marks, so its centre is a mean and needn't be a level. Weight in a distant band can pull a mark far out, and the centre too.", "The shares of the highest filled and the lowest empty state are means over any states that are degenerate with them. Those within 0.3 eV can differ, since a flatter band nearby can outweigh that state.", "The rest of the states lies in shells that aren't named, such as most elements' outer s, or in no orbital, as between the atoms. Most metals' empty p shells aren't projected on, so their neighbours' counts and shares take in part of that weight.", "The remaining notes are on the crystal's structure and ground state.", "Without a U, the gap in r²SCAN+rVV10 of a compound with moments on an open d shell can be several times too narrow.", "r²SCAN+rVV10 can choose the wrong magnetic order, or give one to a crystal that really has none."], "values": {"filled_shells": {"N 2p": {"electrons_per_atom": 3.4, "centre_eV": -5.04, "lower_mark_eV": -9.3, "upper_mark_eV": -1.8}, "H 1s": {"electrons_per_atom": 0.7, "centre_eV": -6.08, "lower_mark_eV": -9.9, "upper_mark_eV": -3.4}, "Ni 3d": {"electrons_per_atom": 8.3, "centre_eV": -1.77, "lower_mark_eV": -4.5, "upper_mark_eV": -0.4}, "C 2p": {"electrons_per_atom": 2.6, "centre_eV": -5.14, "lower_mark_eV": -9.5, "upper_mark_eV": -1.5}, "O 2p": {"electrons_per_atom": 4.7, "centre_eV": -3.91, "lower_mark_eV": -7.6, "upper_mark_eV": -1.0}}, "shares_within_0.3_eV_of_the_valence_band_top_percent": {"O 2p": 51, "Ni 3d": 38, "C 2p": 7, "the rest": 4}, "shares_within_0.3_eV_of_the_conduction_band_bottom_percent": {"C 2p": 46, "Ni 3d": 28, "N 2p": 12, "O 2p": 8, "the rest": 6}, "shares_of_the_highest_filled_state_percent": {"O 2p": 51, "Ni 3d": 38, "C 2p": 7, "the rest": 4}, "shares_of_the_lowest_empty_state_percent": {"Ni 3d": 37, "C 2p": 37, "N 2p": 16, "O 2p": 3, "the rest": 7}}, "structure": {"cell": {"a": 9.385, "b": 9.114, "c": 11.758, "alpha": 74.42, "beta": 79.31, "gamma": 65.23}, "sites": [["N", "2i", 0.241, 0.0232, 0.2619], ["H", "2i", -0.0059, 0.4413, 0.8868], ["H", "2i", 0.0851, 0.7017, 0.23], ["H", "2i", 0.0631, 0.1877, 0.1558], ["H", "2i", 0.2544, 0.3673, 0.4875], ["H", "2i", 0.2327, 0.1816, 0.9709], ["H", "2i", 0.2592, 0.3113, 0.2849], ["H", "2i", 0.2773, 0.5298, 0.1086], ["H", "2i", 0.3433, 0.4961, 0.6051], ["H", "2i", 0.3779, 0.1619, 0.8227], ["H", "2i", 0.4334, 0.8595, 0.3531], ["H", "2i", 0.4855, 0.1518, 0.4075], ["H", "2i", 0.485, 0.4062, 0.9364], ["Ni", "2i", 0.0937, 0.0244, 0.4088], ["C", "2i", 0.0061, 0.3455, 0.7349], ["C", "2i", 0.0365, 0.2317, 0.5571], ["C", "2i", 0.0506, 0.4234, 0.7996], ["C", "2i", 0.0795, 0.3251, 0.6223], ["C", "2i", 0.173, 0.4777, 0.7537], ["C", "2i", 0.1878, 0.1116, 0.1562], ["C", "2i", 0.1991, 0.3826, 0.5752], ["C", "2i", 0.2234, 0.5494, 0.8306], ["C", "2i", 0.237, 0.8174, 0.6224], ["C", "2i", 0.2472, 0.4561, 0.6412], ["C", "2i", 0.2854, 0.1064, 0.0523], ["C", "2i", 0.3649, 0.5922, 0.7923], ["C", "2i", 0.3643, 0.3383, 0.2624], ["C", "2i", 0.3739, 0.7167, 0.6946], ["C", "2i", 0.3732, 0.4622, 0.1654], ["C", "2i", 0.395, 0.9282, 0.2661], ["C", "2i", 0.4461, 0.006, 0.0546], ["C", "2i", 0.4924, 0.5028, 0.8611], ["C", "2i", 0.4903, 0.2497, 0.3322], ["C", "2i", 0.4996, 0.9172, 0.166], ["O", "2i", 0.0624, 0.8293, 0.389], ["O", "2i", 0.1022, 0.8314, 0.6732], ["O", "2i", 0.1054, 0.2138, 0.4557], ["O", "2i", 0.16, 0.56, 0.9306], ["O", "2i", 0.265, 0.8816, 0.516]], "relaxed_in": "r²SCAN+rVV10", "starting_structure": "a measured one from the Crystallography Open Database"}, "ground_state": {"method": "r²SCAN+rVV10", "program": "our DFT code", "energy_above_hull_meV_per_atom": 213, "magnetic_order": "antiferromagnetic"}, "notes_on_the_results": {"notes": ["The remaining notes are on the crystal's structure and ground state.", "Its volume ends 5% smaller than in the measured structure from which it began. The calculation leaves out thermal and zero-point expansion."]}, "run_times": {"this_property": ["Our DFT code, r²SCAN+rVV10 single point with density of states (78 atoms, 3×3×3 k-mesh, 245-point k-mesh for the density of states, spin-polarised): 19 min on 16 vCPUs (AMD EPYC)."]}}